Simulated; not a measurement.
{"formula": "VCo2Ir", "space_group": "P4/mmm", "property": "electron–phonon coupling and superconductivity", "method": {"name": "An attempt at harmonic phonons and their coupling to the electrons by linear response in r²SCAN, without spin–orbit coupling, and then at the isotropic Eliashberg equations, with an assumed μ* of 0.13, the conventional value (arXiv:cond-mat/9604124), which we take at the phonons' root mean square energy", "program": "dft", "known_error": "In our tests on 39 superconductors it gave 0.3 to 5.5 times the measured transition temperature, and typically 1.3 times, on 20 its λ was typically 1.5 times the value inferred from experiment, and a few metals that hardly superconduct, or don't, got transitions of up to 12 K."}, "notes": ["Spin–orbit coupling is left out, which may matter with Ir.", "The remaining notes are on the crystal's structure and ground state.", "r²SCAN puts the magnetic metals Cr, Fe and Co too low in energy beside many of their compounds, so one that has been made can seem unstable, most of all where that element is among its competing phases.", "r²SCAN can give a metal moments that are too large, or that the real one lacks, and can choose the wrong order."], "caution": "Some of these results are doubtful; see the notes after them.", "values": {"electron_phonon_coupling_lambda": null, "superconducting_temperature_K": null}, "structure": {"cell": {"a": 3.624, "c": 3.666}, "sites": [["V", "1a", 0, 0, 0], ["Co", "2e", 0, 0.5, 0.5], ["Ir", "1c", 0.5, 0.5, 0]], "relaxed_in": "r²SCAN", "starting_structure": "a calculated one from the Alexandria database"}, "ground_state": {"method": "r²SCAN", "program": "dft", "energy_above_hull_meV_per_atom": 79, "magnetic_order": "ferrimagnetic"}, "notes_on_the_results": {"notes": ["No value is given. The ground state has moments, which a run in PBEsol didn't keep, and this calculation is of the crystal without them.", "The run's numbers follow all the same. They may be far off.", "The DFT code relaxed the crystal again in r²SCAN, where its volume is 2.8% smaller. Linear response gave its harmonic phonons and their coupling to the electrons, on a mesh that stands for a supercell 12 Å wide. The electrons' smearing of 0.4 eV, with which the phonons were calculated, can hide a weak charge-density wave. For the sums over the Fermi surface, the phonons and their coupling were interpolated onto a much denser mesh.", "Coupling: λ = 0.23, with 0.52 states per eV per atom at r²SCAN's Fermi level. The density of states is averaged over much less than 0.1 eV, and a mean over that range differs from it. The phonons that couple have a logarithmic mean of 24.7 meV and a root mean square of 26.6 meV, so λ⟨ω²⟩ = 164 meV². That product goes inversely as the mass of the atoms that move, so it weighs light atoms most, and compares the strength of scattering only between crystals of like masses. The highest phonon is 38.4 meV.", "Phonons under 26.7 meV give half of λ. By wavevector, the 42% of the zone that couples most strongly gives half. The three lowest of the 12 branches give 19%. By the atoms that move, V gives 0.04, Co gives 0.14 and Ir gives 0.05.", "Transition: the isotropic Eliashberg equations give none down to 0.1 K with an assumed repulsion of μ* = 0.13, or even 0.10.", "The coupling makes the electrons 1 + λ = 1.23 times as heavy, and with that their heat capacity over the temperature is γ = 6.00 mJ/(mol K²) per formula unit. The bands alone give a plasma energy of E = 4.6 eV and a Fermi speed of v = 0.43 × 10⁶ m/s, in the mean over directions. With no isotropic transition, no gap, penetration depth or coherence length is given.", "With an eighth of the points on the mesh for the Fermi surface, λ comes out within 1%. The full mesh's density of states is within 3% of the converged one. The phonons' own mesh wasn't refined."]}, "run_times": {"this_property": ["r²SCAN single point (4 atoms, 200 k-points): 5 s on 4 vCPUs (Intel Xeon).", "r²SCAN relaxation (4 atoms, 700 k-points, 6 steps): 15 s on 4 vCPUs (Intel Xeon).", "r²SCAN relaxation (4 atoms, 4,394 k-points, 4 steps): 9 s on 16 vCPUs (Intel Xeon).", "r²SCAN DFPT electron–phonon coupling with its ground state, Boltzmann resistivity and Eliashberg equations (4 atoms, 864 k-points, 32-point q-mesh, 10,976-point fine k- and q-mesh): 21 min on 16 vCPUs (Intel Xeon).", "Together these used 5.7 vCPU-hours."]}}